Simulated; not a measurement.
{"formula": "AgCuIn2Se4", "space_group": "I-4", "property": "orbital make-up of the electronic states", "method": {"name": "r²SCAN+rVV10, with Löwdin's projections of the states", "program": "our DFT code", "known_error": "In our tests on 61 crystals, our DFT code and VASP agreed within 0.05 eV on a centre and 1 point on a share nine times in ten, but another choice of orbitals often changes a share by 10 to 60% of itself, and typically moves a centre by 0.1 eV, or by 0.3 for an early metal's d and 0.7 for a metal's p."}, "notes": ["Our DFT code projects the states on free atoms' orbitals, made orthogonal by Löwdin's method, and our own script averages over energy, so counts and shares are approximate.", "A shell's centre is the mean energy of the middle 80% of its filled states, over all its element's atoms, and its marks are the means around their 10% and 90% points. Its count includes its share of the bonds, so a formally empty shell has one too.", "Energies are from the valence-band top, and states are counted down to −12 eV, or −17 for In 5s, In 5p and Se 4p. A shell may have gaps between its marks, so its centre is a mean and needn't be a level. Weight in a distant band can pull a mark far out, and the centre too.", "The shares of the highest filled and the lowest empty state are means over any states that are degenerate with them. Those within 0.3 eV can differ, since a flatter band nearby can outweigh that state.", "These states are calculated without spin–orbit coupling, which would split In 5p and Se 4p.", "The remaining notes are on the crystal's structure and ground state.", "r²SCAN+rVV10 puts Cu's and Ag's filled d levels too high, so such a compound's gap is typically 0.6 to 1.1 eV too narrow, and can close."], "caution": "Some of these results are doubtful; see the notes after them.", "values": {"filled_shells": {"Ag 4d": {"electrons_per_atom": 9.8, "centre_eV": -3.57, "lower_mark_eV": -4.6, "upper_mark_eV": -1.8}, "Cu 3d": {"electrons_per_atom": 9.8, "centre_eV": -1.62, "lower_mark_eV": -3.3, "upper_mark_eV": -0.6}, "In 5s": {"electrons_per_atom": 1.0, "centre_eV": -6.55, "lower_mark_eV": -12.6, "upper_mark_eV": -3.1}, "In 5p": {"electrons_per_atom": 1.6, "centre_eV": null, "lower_mark_eV": null, "upper_mark_eV": -1.7}, "Se 4p": {"electrons_per_atom": 4.7, "centre_eV": -3.35, "lower_mark_eV": -5.7, "upper_mark_eV": -0.9}}, "shares_within_0.3_eV_of_the_valence_band_top_percent": {"Se 4p": 54, "Cu 3d": 34, "Ag 4d": 7, "In 5p": 1, "the rest": 3}, "shares_within_0.3_eV_of_the_conduction_band_bottom_percent": {"In 5s": 28, "Se 4p": 23, "Cu 3d": 4, "Ag 4d": 1, "the rest": 43}, "shares_of_the_highest_filled_state_percent": {"Se 4p": 57, "Cu 3d": 33, "Ag 4d": 7, "the rest": 2}, "shares_of_the_lowest_empty_state_percent": {"In 5s": 33, "Se 4p": 13, "Cu 3d": 1, "the rest": 53}}, "structure": {"cell": {"a": 5.914, "c": 11.824}, "sites": [["Ag", "2a", 0, 0, 0], ["Cu", "2c", 0, 0.5, 0.25], ["In", "2b", 0, 0, 0.5], ["In", "2d", 0, 0.5, 0.75], ["Se", "8g", 0.234, 0.2628, 0.3678]], "relaxed_in": "r²SCAN+rVV10", "starting_structure": "a calculated one from the Materials Project"}, "ground_state": {"method": "r²SCAN+rVV10", "program": "our DFT code", "energy_above_hull_meV_per_atom": 4, "magnetic_order": "none"}, "notes_on_the_results": {"notes": ["Part of In 5p lies far down, among the s bands, which pull its lower mark down to −13.4 eV, and can pull its centre too, which comes out at −5.80 eV, so neither is given as a value.", "At the conduction-band bottom the band is so light that few k-points lie near it, so the shares within 0.3 eV of it may be off by 10 points.", "The rest of the states lies in shells that aren't named, such as most elements' outer s, or in no orbital, as between the atoms. At the conduction-band bottom it is so large that the named shells are a poor description. Most metals' empty p shells aren't projected on, so their neighbours' counts and shares take in part of that weight."]}, "run_times": {"this_property": ["Our DFT code, r²SCAN+rVV10 single point with density of states (8 atoms, 6×6×6 k-mesh, 11×11×11 k-mesh for the density of states): 26 s on 16 vCPUs (AMD EPYC)."]}}